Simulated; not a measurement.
{"formula": "Nb2V4Si3C3", "space_group": "C2/c", "property": "Bader charges", "method": {"name": "r²SCAN, with Bader's analysis of the density", "program": "our DFT code", "known_error": "In our tests on over 100 crystals, our DFT code's and VASP's mean charges of an element differed by 0.01 e in the median, and by about 0.3 e at most, in perchlorates, where our DFT code's match a calculation with all the electrons."}, "notes": ["A Bader charge is not an oxidation state: in a salt it's usually smaller, and in an alloy it also counts how the atoms share the space.", "Our own script averages the atoms' charges, and gives any maximum of the density on a bond between two like atoms of a non-metal or metalloid to those atoms.", "Electrons between the atoms, as in an electride, count as an atom's unless the density has a maximum there."], "values": {"mean_charges_e": {"Nb": 1.42, "V": 1.23, "Si": -0.82, "C": -1.76}, "mean_basin_volumes_Å3": {"Nb": 12.6, "V": 8.8, "Si": 17.1, "C": 10.6}}, "structure": {"cell": {"a": 9.01, "b": 5.204, "c": 12.623, "beta": 103.83}, "sites": [["Nb", "8f", 0.0463, 0.0819, 0.8927], ["V", "8f", 0.1124, 0.4137, 0.0869], ["V", "8f", 0.2224, 0.4182, 0.413], ["Si", "4e", 0, 0.5216, 0.25], ["Si", "8f", 0.1968, 0.1128, 0.2497], ["C", "4c", 0.25, 0.25, 0], ["C", "8f", 0.0846, 0.2538, 0.5]], "relaxed_in": "r²SCAN", "starting_structure": "a calculated one from the Open Quantum Materials Database"}, "ground_state": {"method": "r²SCAN", "program": "our DFT code", "energy_above_hull_meV_per_atom": 57, "magnetic_order": "none"}, "run_times": {"this_property": ["Our DFT code, r²SCAN single point with Bader charges (24 atoms, 300 k-points): 22 s on 16 vCPUs (AMD EPYC)."]}}